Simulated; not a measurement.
{"step": "Ta(CH3O)N* + H* → TaN* + CH3OH*", "face": "ε-TaN(10-11)", "about": "Part of a network of reactions for the thermal atomic layer deposition of TaN on itself. The slab was cut from the crystal at rev-vdW-DF2's lattice (a = 5.210, c = 2.913 Å), and is 9.2 Å thick, with its lowest 58% of atoms held and N outermost. In rev-vdW-DF2 it had the lowest surface energy of 12 endings with the film's own formula, of 4 low-index faces that aren't polar, each in its smallest cell. In rev-vdW-DF2's tests of this slab with Cl, CO and an adatom, a finer k-mesh than the energies' moved an energy of adsorption by up to 0.02 eV (0.7%), a wider cell (where the site was the same) by 0.006 eV (0.3%), and more held layers by 0.03 eV (1.1%), where the percentages are of those energies' mean size. Vibrations are taken on a rigid slab, so by the reduced mass the stretch of a bond to one of its N, other than H's, can be a quarter or more too low. The film is taken to be this form of the crystal, though it may grow in another, or be amorphous.", "method": "Plane-wave PAW DFT in our DFT code. rev-vdW-DF2 made the structures and vibrations, from starts that learned potentials proposed, and r²SCAN+rVV10, optB88-vdW and RPBE are single points on those structures. optB88-vdW is close kin to rev-vdW-DF2, so their agreement shows little, and RPBE has no dispersion, so it binds large fragments too weakly. A star marks what is adsorbed. Each fragment is alone in its cell on a clean face, where a film that grows is crowded and rough. Energies are electronic, with no zero-point energy unless they say so. The slab is Ta48N48, with its lowest 56 atoms held, in a cell of 1.12 nm² by 27.5 Å, with a dipole correction. Its k-mesh is 2×2 shifted for structures and 3×3 shifted for energies, which are extrapolated from a Gaussian smearing of 0.2 eV. Each energy had a search for lower electronic states. rev-vdW-DF2's also tested for a magnet, and the other methods have spin only where it found one. Wavenumbers are with the slab held still, so by the reduced mass the stretch of a bond to one of its atoms is too low, by up to about half where that atom is much the lighter. Reactants and products are each at their lowest found, and apart, from runs that aren't among those timed here. Atoms count as bonded within 1.22 times the sum of their covalent radii plus 0.1 Å, and hollows of different stacking aren't told apart.", "search": "The learned potential PET-MAD began 36 scans and 80 guesses with the bonds half made, and refined the lowest. Another learned potential climbed from 32 copies of the lowest tops. DFT tried 3 of the lowest paths, and a lower one may exist. Moves between sites and conformers are taken to be faster than the step. One calculator jumped between all these structures, which is the likely cause of any warning on its trajectory's energy.", "known_errors": ["Against 15 barriers of small molecules on Ru, Rh, Ir and NiAl, derived from measurements (three are those of functionals that match molecular beams, one of them RPBE), the mean absolute error was 0.41 eV (46% of the mean size) in rev-vdW-DF2, 0.50 (55%) in r²SCAN+rVV10, 0.35 (39%) in optB88-vdW and 0.16 (18%) in RPBE. On average rev-vdW-DF2 put the 7 from the gas 0.56 eV (77%) too low, the 5 splittings on the surface 0.29 eV (31%) too low and the 3 recombinations 0.28 eV (22%) too high. In rev-vdW-DF2, 29 differences between them of over 0.2 eV (0.87 on average) were 58% off, and 86% had the right sign. So rev-vdW-DF2 missed our pass mark (0.2 eV and 25%, with differences under 50% off and 85% right in sign). RPBE met it. Trends between faces are barely tested. No measured case had a halogen, a precursor or a large ligand, or was on Mo or a silicide.", "In all 26 whole reactions that were checked against tabulated enthalpies (of metal halides, carbonyls and RuO₄), all four methods put the way from the gaseous precursor to the film too far uphill, by a mean 1.6 to 1.9 eV a molecule (47% to 57% of the mean size). Their spread doesn't show this error, and how it's shared among the steps is unknown.", "A random 162 steps were searched again on PET-MAD alone, about three times as hard and from another seed. In rev-vdW-DF2 its top was over 0.1 eV lower (about 14% of a typical barrier) in 24, and that much higher in 11. Only 10 of the lower ones were converged saddles that lead to the products, and those were at most 0.5 eV lower.", "As a test of the program alone, VASP made r²SCAN+rVV10 single points on the same structures for 1099 steps of smaller fragments without spin. Its barriers differed from our DFT code's by a mean 0.004 eV (0.6% of their mean size), and by at most 0.03."], "outcome": "The top is a saddle that was converged on DFT's forces, with a negative curvature along its mode. DFT relaxations from its two sides gave the structures before and after it. Those could stop at 0.05 eV/Å, so either may be a shelf and no true minimum.", "top_above_the_reactants_eV": {"r²SCAN+rVV10": 3.19, "optB88-vdW": 3.02, "RPBE": 3.15}, "reaction_energy_eV": {"rev-vdW-DF2": 1.9, "r²SCAN+rVV10": 1.98, "optB88-vdW": 1.85, "RPBE": 1.99, "range": "0.14 eV, 7% of their mean size (0.13 eV without RPBE)", "signs": "agree"}, "rates": {"about": "By transition-state theory, at kT/h over the highest in free energy of the top and the two sides, with no tunnelling, diffusion or count of equivalent paths. Where two fragments meet, a constant is per site, and is to be multiplied by both coverages. The adsorbate's atoms vibrate harmonically on a rigid slab, with imaginary modes and those under 50 cm⁻¹ raised to that, which understates the entropy of what is loosely bound.", "°C": [200, 300, 400], "forward": {"rev-vdW-DF2_zero_point_change_to_the_top_eV": -0.01, "rev-vdW-DF2_prefactor_over_the_top_at_300_°C_per_s": "1.2e+12", "log10_rate_constant_per_s": {"rev-vdW-DF2": [-20.2, -14.6, -10.6], "r²SCAN+rVV10": [-21.9, -15.9, -11.7], "optB88-vdW": [-20.0, -14.4, -10.4], "RPBE": [-21.4, -15.5, -11.4], "range": [1.9, 1.5, 1.3], "range_without_RPBE": [1.9, 1.5, 1.3]}}, "backward": {"rev-vdW-DF2_zero_point_change_to_the_top_eV": -0.13, "rev-vdW-DF2_prefactor_over_the_top_at_300_°C_per_s": "4.8e+12", "log10_rate_constant_per_s": {"rev-vdW-DF2": [1.9, 3.8, 5.2], "r²SCAN+rVV10": [1.1, 3.2, 4.6], "optB88-vdW": [1.6, 3.5, 4.9], "RPBE": [1.7, 3.7, 5.1], "range": [0.8, 0.6, 0.6], "range_without_RPBE": [0.8, 0.6, 0.6]}}}, "in_rev-vdW-DF2": {"apart": {"Ta(CH3O)N*": "Ta to 2 N and 4 Ta; N to 2 Ta", "H*": "H to 2 Ta", "TaN*": "Ta to 1 N and 4 Ta; N to 2 Ta", "CH3OH*": "O to 1 Ta"}, "along_the_path": {"before": {"eV_against_the_top_on_the_structures_mesh": -1.4, "parting_Ta1–O6_Å": 2.1, "forming_O6–H8_Å": 2.7, "bonded": "Ta to 1 N and 4 Ta; O to 1 Ta; N to 1 Ta; H to 1 N"}, "top": {"eV_against_the_top_on_the_structures_mesh": 0.0, "parting_Ta1–O6_Å": 2.3, "forming_O6–H8_Å": 1.15, "bonded": "Ta to 1 N and 4 Ta; O to 1 Ta; N to 2 Ta; H to 1 Ta"}, "after": {"eV_against_the_top_on_the_structures_mesh": -0.72, "parting_Ta1–O6_Å": 3.58, "forming_O6–H8_Å": 0.99, "bonded": "Ta to 1 N and 4 Ta; O to 1 Ta; N to 2 Ta"}}, "at_the_top": {"bonds_to_the_slab_Å": {"Ta1–N(s)": [2.34], "Ta1–Ta(s)": [2.7, 2.93, 3.02, 3.12], "O6–Ta(s)": [2.32], "N7–Ta(s)": [2.0, 2.53], "H8–Ta(s)": [2.26]}, "own_bonds_Å": {"C2–H3": 1.1, "C2–H4": 1.1, "C2–H5": 1.1, "Ta1–O6": 2.3, "C2–O6": 1.45, "Ta1–N7": 1.85, "O6–H8": 1.15}, "bader_charge_e": -0.51, "bader_charges_e": {"Ta1": 0.98, "C2": 0.43, "H3": 0.05, "H4": 0.05, "H5": 0.02, "O6": -1.19, "N7": -1.4, "H8": 0.54}, "work_function_eV": {"clean": 4.28, "with_it": 3.54}, "d_band_centre_of_the_bonded_atoms_when_clean_eV": 0.9, "largest_move_of_a_slab_atom_Å": 0.23, "wavenumbers_cm-1": "1058i 70 91 98 114 137 158 164 245 299 375 566 801 974 1050 1139 1144 1414 1432 1442 1792 2947 3033 3045", "structure_Å": "Ta1 0.00 0.00 1.18; C2 -0.49 -3.15 2.78; H3 -1.59 -3.21 2.75; H4 -0.06 -4.14 2.56; H5 -0.15 -2.78 3.76; O6 -0.07 -2.23 1.75; N7 -1.01 1.54 1.01; H8 0.99 -2.13 1.33; Ta(s) 1.15 0.15 -1.26; Ta(s) -2.25 0.13 -0.68; Ta(s) -0.21 -2.45 -0.56; Ta(s) -0.19 2.66 -0.43; N(s) 1.56 -1.43 0.18"}}, "run_times": ["a search for a fragment's poses with the learned potential PET-MAD (103 atoms): 557 s on 16 vCPUs (Intel Xeon).", "a search for a step's saddles with the learned potential PET-MAD (104 atoms): 4,457 s on 16 vCPUs (Intel Xeon).", "rev-vdW-DF2 search for a saddle and its ends in our DFT code, with the learned potential PET-MAD choosing the steps, 2 runs (104 atoms): 1,400 to 24,480 s each on 16 vCPUs (AMD EPYC, Intel Xeon).", "rev-vdW-DF2 relaxation of a slab in our DFT code (96 atoms): 72 s on 16 vCPUs (AMD EPYC).", "rev-vdW-DF2 single point on a slab in our DFT code, with a search for lower electronic states, 3 runs (96 to 104 atoms): 88 to 892 s each on 16 vCPUs (AMD EPYC, Intel Xeon).", "r²SCAN+rVV10 single point on a slab in our DFT code, with a search for lower electronic states, 2 runs (96 to 104 atoms): 280 to 435 s each on 16 vCPUs (AMD EPYC).", "optB88-vdW single point on a slab in our DFT code, with a search for lower electronic states, 2 runs (96 to 104 atoms): 127 to 142 s each on 16 vCPUs (AMD EPYC, Intel Xeon).", "RPBE single point on a slab in our DFT code, with a search for lower electronic states, 2 runs (96 to 104 atoms): 88 to 103 s each on 16 vCPUs (AMD EPYC, Intel Xeon).", "searches for saddles and their ends with a learned potential, and not DFT (104 atoms): 46 s on one shared H100.", "rev-vdW-DF2 force constants of an adsorbate by finite differences in our DFT code, 2 runs (104 atoms): 640 to 939 s each on 16 vCPUs (AMD EPYC, Intel Xeon)."]}